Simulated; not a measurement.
{"formula": "LaMg7", "space_group": "P-6m2", "property": "optical response and colour of a metal", "method": {"name": "r²SCAN", "program": "dft", "known_error": "In our tests on 21 metals, its reflectance near 633 nm missed the measured one by 4 percentage points in the median, but by 19 to 28 in copper, TiN and AuAl₂, and in an earlier test by 38 in VN."}, "notes": ["The spectrum is that of independent particles, without local fields or spin–orbit coupling. The free electrons' damping isn't calculated, but taken as 0.1 eV. The transitions between bands are smeared by 0.1 eV, and their lifetimes, which would smooth peaks and dips, are left out.", "A reflectance is a flat surface's at normal incidence, and the colour is that of its mirror reflection in daylight. They and ε are means over polarisations. The film is free-standing and has that mean ε, and the sunlight is AM1.5G. The sphere is far smaller than the wavelength, and a value for a range is a mean over photon energy.", "r²SCAN misplaces the f levels of La, so the transitions from or to them are unreliable.", "The lowest plasmon is taken as the first energy at which ε₁ rises through zero with an ε₂ under 2, or under 5 if that zero is sharp. The strongest peak of energy loss can lie far higher. Over 8 eV ε₁ often grazes zero, so the plasmon can be many eV wide, and another zero could have counted. Its energy hasn't been tested against measurement."], "structure": {"cell": {"a": 6.74, "c": 5.197}, "sites": [["La", "1a", 0, 0, 0], ["Mg", "1d", "1/3", "2/3", 0.5], ["Mg", "3j", 0.5059, 0.4941, 0], ["Mg", "3k", 0.8252, 0.1748, 0.5]], "relaxed_in": "r²SCAN", "starting_structure": "a calculated one from the Alexandria database"}, "values": {"unscreened_plasma_energy_of_free_electrons_eV": 3.68, "least_unscreened_plasma_energy_over_polarisations_eV": 3.28, "polarisation_of_plasmon_and_onset": "across c", "lowest_plasmon_eV": 10.78, "interband_onset_eV": null, "reflectance_percent": {"450 nm": 73, "550 nm": 76, "633 nm": 77, "650 nm": 77}, "permittivity_at_633_nm": {"ε1": -20, "ε2": 17}, "interband_ε2": {"0.5 eV": 146, "0.75 eV": 70, "1 eV": 49, "1.25 eV": 39, "1.5 eV": 33, "2 eV": 16, "3 eV": 6.5, "5 eV": 2.3}, "plasmonic_quality_−ε1/ε2_at_633_nm": 1.2, "colour_CIELAB": {"L*": 90, "a*": 0, "b*": 2, "C*": 2}, "sunlight_absorbed_by_an_opaque_piece_percent": 24, "daylight_through_a_10_nm_film_percent": 25, "width_of_hyperbolic_range_eV": 0.0, "absorption_of_a_small_sphere_in_water_um2_per_um3": {"400 to 700 nm": 15, "700 to 1350 nm": 2.8}, "mean_interband_ε2_from_800_to_2500_nm": 60}, "ground_state": {"method": "r²SCAN", "program": "dft", "energy_above_hull_meV_per_atom": 130, "magnetic_order": "none"}, "notes_on_the_results": {"notes": ["The free electrons' plasma energy is 3.68 eV (3.9 across c and 3.3 along c). The plasmon is given for light polarised across c, where the crystal conducts best. With the transitions between bands, the lowest plasmon lies at 10.78 eV, where that polarisation's ε₁ rises through zero and ε₂, with the free electrons' part, is 0.14.", "For light polarised across c, the ε₂ of the transitions between bands is already over 1 at 0.3 eV, the lowest energy that is looked at, so no onset is given. A clear window, in which it stays under 1 just above the plasmon, is looked for only where the plasmon lies under 5 eV.", "The absorption of a small sphere of it in water has no strong, clear peak between 0.5 and 5 eV, but rises to 198 μm² per μm³ by 5 eV. The sphere's plasmon needs ε₁ near −3.5 and a small ε₂.", "From 0.79 eV to 1.26 eV, ε₁ is negative for one polarisation and positive for another, and that is the widest of several such stretches. But to count as hyperbolic it has to be larger in size than ε₂ in both, and no such range is 0.05 eV wide. Within that stretch it comes nearest at 1.04 eV, where ε is −44 + 48i across c and 7.3 + 51i along c."]}, "run_times": {"this_property": ["r²SCAN single point with independent-particle optics (8 atoms, 441 k-points, 111 bands, k·p interpolation between the k-points): 96 s on 4 vCPUs (Intel Xeon)."]}}